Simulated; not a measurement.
{"formula": "MgCuBi", "space_group": "F-43m", "property": "phonon spectrum", "method": {"name": "harmonic phonons by finite displacements in r²SCAN", "program": "The DFT code for the forces and phonopy 4.13 for the interpolation, with our own scripts for the force constants and sums", "known_error": "In our tests on crystals that r²SCAN makes metals without moments, the entropy at 298 K was typically 2% from the measured one and at worst 13% too low (13 crystals), the highest optical frequency at Γ, without any longitudinal shift, typically 4% and at worst 14% (14), and the zone's boundary wasn't tested."}, "notes": ["The force constants are from frozen waves at 6 distinct wavevectors, on a superlattice that is at least 12 Å across.", "The electrons are smeared by 0.15 eV, which weakens any anomaly that comes from the Fermi surface.", "The sums over the modes are given whether or not the crystal survives to each temperature, and leave out anharmonicity, thermal expansion and the electrons' part.", "The k-points can move a metal's low modes far: in our tests a denser mesh raised one by half in one metal, and made a large imaginary one real in another.", "An instability that the Fermi surface causes between the calculated wavevectors could be missed, as could a weak one to a uniform strain.", "The Debye temperature is that of a Debye spectrum with the same mean frequency, and can lie far from the usual one, which rests on the sound waves.", "The dispersion's lines are in the reciprocal axes of the conventional cell, and run from Γ up to the wave that doubles the primitive cell. A point with * is interpolated, which is least sure for the lowest branches, and can make a real mode imaginary.", "The vibrations are calculated without spin–orbit coupling, which can shift them with such heavy atoms."], "structure": {"cell": {"a": 6.36}, "sites": [["Mg", "4a", 0, 0, 0], ["Cu", "4c", 0.25, 0.25, 0.25], ["Bi", "4b", 0.5, 0.5, 0.5]], "relaxed_in": "r²SCAN", "starting_structure": "a calculated one from the Materials Project"}, "values": {"has_imaginary_modes": false, "highest_frequency_cm-1": 243, "optical_frequencies_at_gamma_cm-1": [142, 142, 142, 191, 191, 191], "frequencies_at_zone_boundary_cm-1": {"L": [54, 54, 101, 128, 128, 139, 201, 201, 243], "X": [65, 65, 81, 116, 116, 148, 196, 202, 202]}, "dispersion_cm-1": {"(ζ, 0, 0)": {"ζ = 0": [0, 0, 0, 142, 142, 142, 191, 191, 191], "ζ = 1/4*": [27, 27, 47, 138, 138, 143, 193, 193, 197], "ζ = 1/2": [48, 48, 81, 130, 130, 144, 197, 197, 205], "ζ = 3/4*": [60, 60, 89, 121, 121, 145, 201, 201, 201], "ζ = 1": [65, 65, 81, 116, 116, 148, 196, 202, 202]}, "(ζ, ζ, 0)": {"ζ = 0": [0, 0, 0, 142, 142, 142, 191, 191, 191], "ζ = 1/4*": [34, 38, 64, 137, 139, 139, 194, 194, 204], "ζ = 1/2": [59, 67, 89, 127, 129, 142, 198, 199, 217], "ζ = 3/4*": [69, 79, 84, 118, 118, 149, 196, 200, 207], "ζ = 1": [65, 65, 81, 116, 116, 148, 196, 202, 202]}, "(ζ, ζ, ζ)": {"ζ = 0": [0, 0, 0, 142, 142, 142, 191, 191, 191], "ζ = 1/8*": [22, 22, 43, 140, 140, 140, 192, 192, 197], "ζ = 1/4*": [39, 39, 78, 136, 136, 138, 195, 195, 214], "ζ = 3/8*": [50, 50, 97, 131, 131, 138, 199, 199, 234], "ζ = 1/2": [54, 54, 101, 128, 128, 139, 201, 201, 243]}}, "density_of_states": {"bin_width_cm-1": 20, "percent_of_modes": [0, 2, 8, 14, 10, 4, 20, 9, 0, 17, 14, 2, 0]}, "mean_frequency_cm-1": 135, "mean_frequency_by_element_cm-1": {"Mg": 186, "Cu": 133, "Bi": 85}, "debye_temperature_of_the_mean_frequency_K": 258, "widest_gap_cm-1": 41, "branch_groups": [{"branches": 3, "range_cm-1": [0, 101], "kinetic_energy_percent": {"Bi": 80, "Cu": 16}}, {"branches": 3, "range_cm-1": [116, 150], "kinetic_energy_percent": {"Cu": 68, "Bi": 16, "Mg": 16}}, {"branches": 3, "range_cm-1": [191, 243], "kinetic_energy_percent": {"Mg": 80, "Cu": 16}}], "zero_point_energy_meV_per_atom": 25.1, "vibrational_free_energy_meV_per_atom": {"50 K": 24, "100 K": 19, "200 K": -5, "298 K": -40, "600 K": -191, "1000 K": -451}, "vibrational_entropy_J_per_K_mol_atoms": {"50 K": 5.3, "100 K": 15.0, "200 K": 29.5, "298 K": 38.9, "600 K": 55.9, "1000 K": 68.6}, "isochoric_heat_capacity_J_per_K_mol_atoms": {"50 K": 9.7, "100 K": 18.1, "200 K": 22.8, "298 K": 23.9, "600 K": 24.7, "1000 K": 24.9}, "isochoric_specific_heat_at_298_K_J_per_g_K": 0.242, "mean_on_site_force_constant_N_per_m": {"Mg": 52, "Cu": 72, "Bi": 104}, "rms_displacement_along_one_axis_at_298_K_Å": {"Mg": 0.115, "Cu": 0.105, "Bi": 0.089}, "rms_displacement_along_one_axis_at_0_K_Å": {"Mg": 0.064, "Cu": 0.048, "Bi": 0.033}}, "ground_state": {"method": "r²SCAN", "program": "dft", "energy_above_hull_meV_per_atom": 29, "magnetic_order": "none"}, "notes_on_the_results": {"notes": ["The zone's boundary is listed only where a wave doubles the cell. The softest mode there has 72% of its kinetic energy on Bi and 25% on Cu, and moves the atoms mostly across the wavevector."]}, "run_times": {"this_property": ["r²SCAN single point (3 atoms, 3,456 k-points): 14 s on 4 vCPUs (AMD EPYC).", "r²SCAN single point, 14 runs: from 22 s (3 atoms, 3,456 k-points) to 84 s (12 atoms, 864 k-points) on 16 vCPUs (AMD EPYC), summing to 13 min.", "phonopy, phonon spectrum and thermal properties from given force constants (3 atoms): 2 s on 4 vCPUs (AMD EPYC).", "phonopy, phonon density of states from given force constants (3 atoms): 2 s on 4 vCPUs (AMD EPYC).", "phonopy, phonon dispersion from given force constants (3 atoms): 1 s on 4 vCPUs (AMD EPYC).", "Together these used 3.4 vCPU-hours."]}}